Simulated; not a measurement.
{"series": "XPS lines: C on the Si site of 4H-SiC in a stack of nitrided SiO₂ on 4H-SiC(11-20), by its depth at interface 2, 4H-SiC(11-20) under nitrided SiO₂", "what_changes": "its depth. The atom with the hole differs too, as each member says", "about": "These values are gathered from the members' own records, and the series may have further members that aren't given here. A pair of members is compared in the methods that have both. The methods disagree on it if two put it in opposite orders, each by more than any stated margin, and it's otherwise too close to tell if one is within that margin. Signs are counted likewise. A percentage is null where the mean size is within the margin. Agreement between methods doesn't show that they're right.", "quantities": [{"quantity": "the change that the defect makes in an atom's C 1s binding energy, in eV, with the defect in charge 0", "methods_and_checks": ["XPS binding energies by ΔSCF in VASP 6.6.1, with plane waves to 420 eV and PAW potentials, in the screened hybrid HSE06, the meta-GGA r²SCAN and the GGA PBEsol, each self-consistent. A binding energy is the total energy with one core electron taken from one atom, less the ground state's, with the atoms held. The valence electrons relax about the hole. The hole is spherical and has no spin, and the other core electrons are frozen, so there are no multiplets, spin–orbit splittings, satellites or widths. The structures were relaxed beforehand in our DFT code's HSE06. The runs have the one k-point (¼, ¼, ¼). The electron leaves the cell, and the hole's periodic images are removed by this study's own solution of Komsa and Pasquarello's model, with the layers' calculated optical permittivities. That leaves a lone hole at its nearest interface, with the thick layer on each side going on for ever, and with any layer of under 8.5 Å between them as it is. No layer has free carriers. The defect has the lowest form that a search found near its site, from starts that were built by rule or proposed by learned potentials. It's named as it was built, and its bonds show what it became. Only a few of the added and near atoms have a hole. Most near ones were picked for a bond to an added atom or for the largest change of their potential in our DFT code, so they aren't typical. Each charge has the spin that a search for lower electronic states found in our DFT code, and keeps it with the hole. Of the charges that stayed at the defect, those given are up to three that HSE06 has lowest as the Fermi level crosses the gap of 4H-SiC, with the one at its top, and the neutral one of a bare O vacancy. None under −4 was tried, and those over +4 only for some impurities and added protons. The defect's own images are removed by that model too, with static permittivities, and its cell is lined up with the clean stack at the far atoms. Each binding energy is calculated as a difference from the same line in a gas, and put on an absolute scale by the measured C 1s at 290.91 eV in CH₄ (as given in Huang, J. Chem. Theory Comput., 20, 7990, 2024). A shift uses no measured value. The valence edge of 4H-SiC is its bulk's, at the layer's middle in the clean stack, in each functional's own bands, and a crystal's includes spin–orbit coupling. Its distance from this cell's last filled level is our DFT code's, with r²SCAN's for PBEsol. A measurement from the Fermi level is higher by that level's height over the edge. Against measurements, this study's HSE06 values (r²SCAN's at metals) were off on average by 0.32 eV (28.4%) in 55 shifts of atoms at interfaces or defects (with the right sign in 50 of the 51 of 0.3 eV or more), 0.33 eV (12.1%) in 16 shifts between layers (with the right sign in 16 of the 16 of 0.3 eV or more) and 0.42 eV (42% of a typical shift of 1 eV) in 38 lines counted from another element's or from a metal's Fermi level. Our marks are 25% with nine right signs in ten for each of the first two groups, and 0.5 eV for the third. By those, the first misses. Without GeO₂'s values, whose miss led us to change Ge's PAW file, the first group was 0.29 eV (26.6%) off, and the first misses. 49 more measured values have no calculated one. A measured peak's assignment to a bonding is itself often inferred, and some were measured on another shell, as Ga's and Ge's 3d. As a test of the frozen core, HSE06's shifts between gas molecules were set against all-electron ΔSCF in PySCF: C 1s was, on average over 6 shifts, 0.09 eV (2%) off, mostly too large. Each value is one atom's, in one small model, and atoms of one bonding differ by a few tenths of an eV in a glass. The core is frozen but for the hole."], "members": [{"member": "C in place of Si (an antisite) (built at Si5), 0.9 Å into the 4H-SiC from interface 2: C18, bonded to the added C, with bonds to three Si and one C", "HSE06": 0.61, "r²SCAN": 0.6, "PBEsol": 0.57}, {"member": "C in place of Si (an antisite) (built at Si31), 2.3 Å into the 4H-SiC from interface 2: C44, bonded to the added C, with bonds to three Si and one C", "HSE06": 0.71, "r²SCAN": 0.69, "PBEsol": 0.66}, {"member": "C in place of Si (an antisite) (built at Si39), 3.7 Å into the 4H-SiC from interface 2: C38, bonded to the added C, with bonds to three Si and one C", "HSE06": 0.68, "r²SCAN": 0.65, "PBEsol": 0.63}, {"member": "C in place of Si (an antisite) (built at Si39), 3.7 Å into the 4H-SiC from interface 2: C58, bonded to the added C, with bonds to three Si and one C", "HSE06": 0.67, "r²SCAN": 0.64, "PBEsol": 0.62}, {"member": "C in place of Si (an antisite) (built at Si69), 6.8 Å into the 4H-SiC from interface 2: C50, bonded to the added C, with bonds to three Si and one C", "HSE06": 0.69, "r²SCAN": 0.65, "PBEsol": 0.64}, {"member": "C in place of Si (an antisite) (built at Si69), 6.8 Å into the 4H-SiC from interface 2: C82, bonded to the added C, with bonds to three Si and one C", "HSE06": 0.69, "r²SCAN": 0.66, "PBEsol": 0.64}], "agreement": {"margin": 0.1, "all methods": {"on_each_member's_sign": {"agree": 6, "disagree": 0}, "on_each_pair's_order": {"agree": 0, "disagree": 0, "too_close_to_tell": 15}}, "r²SCAN against HSE06": {"on_each_member's_sign": {"agree": 6, "disagree": 0}, "on_each_pair's_order": {"agree": 0, "disagree": 0, "too_close_to_tell": 15}, "mean_difference": -0.0267, "mean_absolute_difference_as_percent_of_the_mean_size": 4.0, "mean_absolute_difference_in_changes_between_members_as_percent_of_their_mean_size": null}, "PBEsol against HSE06": {"on_each_member's_sign": {"agree": 6, "disagree": 0}, "on_each_pair's_order": {"agree": 0, "disagree": 0, "too_close_to_tell": 15}, "mean_difference": -0.0483, "mean_absolute_difference_as_percent_of_the_mean_size": 7.2, "mean_absolute_difference_in_changes_between_members_as_percent_of_their_mean_size": null}}}, {"quantity": "the added atom's C 1s binding energy from the valence edge of 4H-SiC, in eV, with the defect in charge 0", "methods_and_checks": ["XPS binding energies by ΔSCF in VASP 6.6.1, with plane waves to 420 eV and PAW potentials, in the screened hybrid HSE06, the meta-GGA r²SCAN and the GGA PBEsol, each self-consistent. A binding energy is the total energy with one core electron taken from one atom, less the ground state's, with the atoms held. The valence electrons relax about the hole. The hole is spherical and has no spin, and the other core electrons are frozen, so there are no multiplets, spin–orbit splittings, satellites or widths. The structures were relaxed beforehand in our DFT code's HSE06. The runs have the one k-point (¼, ¼, ¼). The electron leaves the cell, and the hole's periodic images are removed by this study's own solution of Komsa and Pasquarello's model, with the layers' calculated optical permittivities. That leaves a lone hole at its nearest interface, with the thick layer on each side going on for ever, and with any layer of under 8.5 Å between them as it is. No layer has free carriers. The defect has the lowest form that a search found near its site, from starts that were built by rule or proposed by learned potentials. It's named as it was built, and its bonds show what it became. Only a few of the added and near atoms have a hole. Most near ones were picked for a bond to an added atom or for the largest change of their potential in our DFT code, so they aren't typical. Each charge has the spin that a search for lower electronic states found in our DFT code, and keeps it with the hole. Of the charges that stayed at the defect, those given are up to three that HSE06 has lowest as the Fermi level crosses the gap of 4H-SiC, with the one at its top, and the neutral one of a bare O vacancy. None under −4 was tried, and those over +4 only for some impurities and added protons. The defect's own images are removed by that model too, with static permittivities, and its cell is lined up with the clean stack at the far atoms. Each binding energy is calculated as a difference from the same line in a gas, and put on an absolute scale by the measured C 1s at 290.91 eV in CH₄ (as given in Huang, J. Chem. Theory Comput., 20, 7990, 2024). A shift uses no measured value. The valence edge of 4H-SiC is its bulk's, at the layer's middle in the clean stack, in each functional's own bands, and a crystal's includes spin–orbit coupling. Its distance from this cell's last filled level is our DFT code's, with r²SCAN's for PBEsol. A measurement from the Fermi level is higher by that level's height over the edge. Against measurements, this study's HSE06 values (r²SCAN's at metals) were off on average by 0.32 eV (28.4%) in 55 shifts of atoms at interfaces or defects (with the right sign in 50 of the 51 of 0.3 eV or more), 0.33 eV (12.1%) in 16 shifts between layers (with the right sign in 16 of the 16 of 0.3 eV or more) and 0.42 eV (42% of a typical shift of 1 eV) in 38 lines counted from another element's or from a metal's Fermi level. Our marks are 25% with nine right signs in ten for each of the first two groups, and 0.5 eV for the third. By those, the first misses. Without GeO₂'s values, whose miss led us to change Ge's PAW file, the first group was 0.29 eV (26.6%) off, and the first misses. 49 more measured values have no calculated one. A measured peak's assignment to a bonding is itself often inferred, and some were measured on another shell, as Ga's and Ge's 3d. As a test of the frozen core, HSE06's shifts between gas molecules were set against all-electron ΔSCF in PySCF: C 1s was, on average over 6 shifts, 0.09 eV (2%) off, mostly too large. Each value is one atom's, in one small model, and atoms of one bonding differ by a few tenths of an eV in a glass. The core is frozen but for the hole."], "members": [{"member": "C in place of Si (an antisite) (built at Si5), 0.9 Å into the 4H-SiC from interface 2: C252, added, with bonds to two N, one C and one O", "HSE06": 287.61, "r²SCAN": 287.86, "PBEsol": 288.01}, {"member": "C in place of Si (an antisite) (built at Si31), 2.3 Å into the 4H-SiC from interface 2: C252, added, with bonds to three C and one N", "HSE06": 285.81, "r²SCAN": 286.03, "PBEsol": 286.3}, {"member": "C in place of Si (an antisite) (built at Si39), 3.7 Å into the 4H-SiC from interface 2: C252, added, with bonds to four C", "HSE06": 285.1, "r²SCAN": 285.32, "PBEsol": 285.63}, {"member": "C in place of Si (an antisite) (built at Si69), 6.8 Å into the 4H-SiC from interface 2: C252, added, with bonds to four C", "HSE06": 284.94, "r²SCAN": 285.17, "PBEsol": 285.47}], "agreement": {"margin": 0.1, "all methods": {"on_each_member's_sign": {"agree": 4, "disagree": 0}, "on_each_pair's_order": {"agree": 6, "disagree": 0}}, "r²SCAN against HSE06": {"on_each_member's_sign": {"agree": 4, "disagree": 0}, "on_each_pair's_order": {"agree": 6, "disagree": 0}, "mean_difference": 0.23, "mean_absolute_difference_as_percent_of_the_mean_size": 0.1, "mean_absolute_difference_in_changes_between_members_as_percent_of_their_mean_size": 1.1}, "PBEsol against HSE06": {"on_each_member's_sign": {"agree": 4, "disagree": 0}, "on_each_pair's_order": {"agree": 6, "disagree": 0}, "mean_difference": 0.487, "mean_absolute_difference_as_percent_of_the_mean_size": 0.2, "mean_absolute_difference_in_changes_between_members_as_percent_of_their_mean_size": 4.9}}}, {"quantity": "the change that the defect makes in an atom's N 1s binding energy, in eV, with the defect in charge 0", "methods_and_checks": ["XPS binding energies by ΔSCF in VASP 6.6.1, with plane waves to 420 eV and PAW potentials, in the screened hybrid HSE06, the meta-GGA r²SCAN and the GGA PBEsol, each self-consistent. A binding energy is the total energy with one core electron taken from one atom, less the ground state's, with the atoms held. The valence electrons relax about the hole. The hole is spherical and has no spin, and the other core electrons are frozen, so there are no multiplets, spin–orbit splittings, satellites or widths. The structures were relaxed beforehand in our DFT code's HSE06. The runs have the one k-point (¼, ¼, ¼). The electron leaves the cell, and the hole's periodic images are removed by this study's own solution of Komsa and Pasquarello's model, with the layers' calculated optical permittivities. That leaves a lone hole at its nearest interface, with the thick layer on each side going on for ever, and with any layer of under 8.5 Å between them as it is. No layer has free carriers. The defect has the lowest form that a search found near its site, from starts that were built by rule or proposed by learned potentials. It's named as it was built, and its bonds show what it became. Only a few of the added and near atoms have a hole. Most near ones were picked for a bond to an added atom or for the largest change of their potential in our DFT code, so they aren't typical. Each charge has the spin that a search for lower electronic states found in our DFT code, and keeps it with the hole. Of the charges that stayed at the defect, those given are up to three that HSE06 has lowest as the Fermi level crosses the gap of 4H-SiC, with the one at its top, and the neutral one of a bare O vacancy. None under −4 was tried, and those over +4 only for some impurities and added protons. The defect's own images are removed by that model too, with static permittivities, and its cell is lined up with the clean stack at the far atoms. Each binding energy is calculated as a difference from the same line in a gas, and put on an absolute scale by the measured N 1s at 405.56 eV in NH₃ (as given in Huang, J. Chem. Theory Comput., 20, 7990, 2024). A shift uses no measured value. The valence edge of 4H-SiC is its bulk's, at the layer's middle in the clean stack, in each functional's own bands, and a crystal's includes spin–orbit coupling. Its distance from this cell's last filled level is our DFT code's, with r²SCAN's for PBEsol. A measurement from the Fermi level is higher by that level's height over the edge. Against measurements, this study's HSE06 values (r²SCAN's at metals) were off on average by 0.32 eV (28.4%) in 55 shifts of atoms at interfaces or defects (with the right sign in 50 of the 51 of 0.3 eV or more), 0.33 eV (12.1%) in 16 shifts between layers (with the right sign in 16 of the 16 of 0.3 eV or more) and 0.42 eV (42% of a typical shift of 1 eV) in 38 lines counted from another element's or from a metal's Fermi level. Our marks are 25% with nine right signs in ten for each of the first two groups, and 0.5 eV for the third. By those, the first misses. Without GeO₂'s values, whose miss led us to change Ge's PAW file, the first group was 0.29 eV (26.6%) off, and the first misses. 49 more measured values have no calculated one. A measured peak's assignment to a bonding is itself often inferred, and some were measured on another shell, as Ga's and Ge's 3d. As a test of the frozen core, HSE06's shifts between gas molecules were set against all-electron ΔSCF in PySCF: N 1s was, on average over 5 shifts, 0.07 eV (2%) off. Each value is one atom's, in one small model, and atoms of one bonding differ by a few tenths of an eV in a glass. The core is frozen but for the hole."], "members": [{"member": "C in place of Si (an antisite) (built at Si5), 0.9 Å into the 4H-SiC from interface 2: N6, bonded to the added C, with bonds to two Si and one C", "HSE06": 0.35, "r²SCAN": 0.33, "PBEsol": 0.34}, {"member": "C in place of Si (an antisite) (built at Si31), 2.3 Å into the 4H-SiC from interface 2: N12, bonded to the added C, with bonds to two Si and one C", "HSE06": 0.38, "r²SCAN": 0.35, "PBEsol": 0.37}], "agreement": {"margin": 0.1, "all methods": {"on_each_member's_sign": {"agree": 2, "disagree": 0}, "on_each_pair's_order": {"agree": 0, "disagree": 0, "too_close_to_tell": 1}}, "r²SCAN against HSE06": {"on_each_member's_sign": {"agree": 2, "disagree": 0}, "on_each_pair's_order": {"agree": 0, "disagree": 0, "too_close_to_tell": 1}, "mean_difference": -0.025, "mean_absolute_difference_as_percent_of_the_mean_size": 6.8, "mean_absolute_difference_in_changes_between_members_as_percent_of_their_mean_size": null}, "PBEsol against HSE06": {"on_each_member's_sign": {"agree": 2, "disagree": 0}, "on_each_pair's_order": {"agree": 0, "disagree": 0, "too_close_to_tell": 1}, "mean_difference": -0.01, "mean_absolute_difference_as_percent_of_the_mean_size": 2.7, "mean_absolute_difference_in_changes_between_members_as_percent_of_their_mean_size": null}}}]}